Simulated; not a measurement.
{"formula": "Tl2CaGeCl6", "space_group": "R-3", "property": "refractive index and optical absorption", "method": {"name": "r²SCAN+rVV10 by independent particles, moved to HSE06's gap, without excitons, local fields, phonons or spin–orbit coupling", "program": "dft", "known_error": "In our tests on 54 crystals with direct gaps over 1.2 eV, it missed the refractive index measured below the gap by 3% on average, while Abbe numbers were about a quarter too high, and absorption near the edge was often only half the measured."}, "notes": ["If p, d or f levels of Tl form a band edge, spin–orbit coupling mixes them, which can brighten a weak or forbidden transition, though not one that parity forbids, and can shrink the spread between polarisations.", "The onsets share the error of HSE06's gap. In our tests on ten halides of Tl or Pb, HSE06 without spin–orbit coupling missed the measured gap by 0.3 eV on average, either way.", "In our tests on five halides of Tl or Pb, HSE06's gap with the coupling was 0.4 to 1.0 eV narrower than the measured one.", "Coordinates of k are in the reciprocal axes of the conventional cell.", "The remaining notes are on the crystal's structure and ground state.", "Without spin–orbit coupling, the gap in r²SCAN+rVV10 of a halide of Tl or Pb is typically about 10% too narrow.", "With spin–orbit coupling a gap in r²SCAN+rVV10 is usually too narrow, so it needn't be nearer the real one than the gap without."], "caution": "Some of these results are doubtful; see the notes after them.", "values": {"refractive_index_at_long_wavelengths": 1.99, "electronic_permittivity": 3.94, "refractive_index_at_589_nm": 2.05, "refractive_index_at_589_nm_by_polarisation": {"across c": 2.06, "along c": 2.02}, "birefringence_at_long_wavelengths": 0.036, "birefringence_at_589_nm": 0.037, "abbe_number": 22, "onset_of_direct_absorption_at_1_per_μm_eV": 4.57, "onset_above_band_gap_eV": 0.2, "onset_of_direct_absorption_at_10_per_μm_eV": 4.76, "direct_absorption_at_589_nm_per_μm": 0, "efficiency_of_an_ideal_solar_cell_0.5_μm_thick_by_direct_absorption_percent": 0.0}, "structure": {"cell": {"a": 7.47, "c": 17.494}, "sites": [["Tl", "6c", 0, 0, 0.2605], ["Ca", "3a", 0, 0, 0], ["Ge", "3b", 0, 0, 0.5], ["Cl", "18f", 0.007, 0.4267, 0.2507]], "relaxed_in": "r²SCAN+rVV10", "starting_structure": "a calculated one from the Alexandria database"}, "ground_state": {"method": "r²SCAN+rVV10", "program": "dft", "energy_above_hull_meV_per_atom": 53, "magnetic_order": "none"}, "notes_on_the_results": {"notes": ["Every transition is moved up by 0.62 eV, which makes the least direct gap 4.37 eV, as in HSE06. That is also its band gap.", "The transition across r²SCAN+rVV10's least direct gap, at the zone-boundary point k = (0, 0, 1.5), is weak: its Kane energy 2|p|²/m is 0.25 eV, as a mean over polarisations (0.00 across c and 0.74 along c). The first transition at that point whose mean Kane energy is 1 eV or more lies 0.72 eV higher.", "Some polarisation reaches 1 per μm at 4.46 eV, and at 4.59 eV all of them do, a spread of 0.12 eV. By axis, it is first reached at 4.59 eV across c and 4.46 eV along c.", "Up to 11 eV, the mean ε₂, smoothed by 0.1 eV, has peaks of 4.2 at 5.5 eV and 8.3 at 7.2 eV.", "Spin–orbit coupling, which is left out, narrows the least direct gap by 0.18 eV, and may move the onsets by as much.", "The remaining notes are on the crystal's structure and ground state.", "The crystal's relaxation moved far from the starting structure.", "The crystal's relaxation began in space group R3 with 10 atoms in the primitive cell, and ended within 0.03 Å of the higher symmetry of space group R-3."]}, "run_times": {"this_property": ["HSE06 single point with band energies (10 atoms, 3×3×3 k-mesh, bands at 3 k-points): 25 s on 16 vCPUs (Intel Xeon).", "r²SCAN+rVV10 single point with independent-particle optics (10 atoms, 4×4×4 k-mesh, 102 bands, k·p interpolation between the k-points): 58 s on 4 vCPUs (Intel Xeon).", "r²SCAN+rVV10 single point with independent-particle optics (10 atoms, 4×4×4 k-mesh, 1 k-point for the optics, 30 empty bands): 44 s on 4 vCPUs (Intel Xeon).", "Together these used 13 vCPU-minutes."]}}